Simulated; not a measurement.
{"formula": "Ba2Te2S5", "space_group": "P-1", "property": "electric field gradients and quadrupole couplings", "method": {"name": "r²SCAN+rVV10", "program": "dft", "known_error": "In our tests on 74 crystals, 83 quadrupole couplings of various elements lay typically 10% from the measured ones, and within 25% four times in five, though small ones can be far off."}, "notes": ["The gradients are for atoms at rest. Vzz is the tensor's principal value of largest size. A coupling is the size of eQVzz/h, for the isotope's tabulated quadrupole moment Q (Stone, IAEA, INDC(NDS)-0833, 2021). A site's number counts its element's sites in the structure's order.", "Spin–orbit coupling is left out, which can move the gradients at and beside Te. In our tests it moved some heavy elements' by next to nothing, and Bi's in Bi₂Se₃ by over half.", "The remaining notes are on the crystal's structure and ground state.", "Without spin–orbit coupling, a narrow gap in r²SCAN+rVV10 of a compound of Sb, Te, Hg or Tl can be too wide as well as too narrow."], "values": {"sites": {"Ba": {"Vzz_1e21_V_per_m2": -4.1, "asymmetry": 0.49, "isotope": "137Ba", "quadrupole_coupling_size_MHz": 23.4, "highest_NQR_line_MHz": 12.2}, "Te": {"Vzz_1e21_V_per_m2": -63.9, "asymmetry": 0.38}, "S1": {"Vzz_1e21_V_per_m2": 24.9, "asymmetry": 0.17, "Vzz_axis": "at 15° to its shortest bond (to Te)", "isotope": "33S", "quadrupole_coupling_size_MHz": 41.8, "highest_NQR_line_MHz": 21.0}, "S2": {"Vzz_1e21_V_per_m2": 20.2, "asymmetry": 0.08, "Vzz_axis": "towards a neighbouring Te", "isotope": "33S", "quadrupole_coupling_size_MHz": 33.9, "highest_NQR_line_MHz": 17.0}, "S3": {"Vzz_1e21_V_per_m2": 21.5, "asymmetry": 0.1, "Vzz_axis": "towards a neighbouring Te", "isotope": "33S", "quadrupole_coupling_size_MHz": 36.1, "highest_NQR_line_MHz": 18.1}}}, "structure": {"cell": {"a": 5.632, "b": 6.392, "c": 8.345, "alpha": 68.1, "beta": 76.78, "gamma": 87.16}, "sites": [["Ba", "2i", 0.3455, 0.6521, 0.2206], ["Te", "2i", 0.2084, 0.9063, 0.7143], ["S", "1a", 0, 0, 0], ["S", "2i", 0.1877, 0.5847, 0.6336], ["S", "2i", 0.4119, 0.162, 0.1954]], "relaxed_in": "r²SCAN+rVV10", "starting_structure": "a calculated one from the Alexandria database"}, "ground_state": {"method": "r²SCAN+rVV10", "program": "dft", "energy_above_hull_meV_per_atom": 82, "magnetic_order": "none"}, "notes_on_the_results": {"notes": ["By Löwdin's projections, S1's p orbital along the axis of Vzz holds 1.14 electrons, and the two across it 1.72 each on average; S2's p orbital along the axis of Vzz holds 1.20 electrons, and the two across it 1.74 each on average; S3's p orbital along the axis of Vzz holds 1.18 electrons, and the two across it 1.73 each on average. These counts move charge from anions to cations, so they compare only between sites with like neighbours, and to about 0.03 electron. In our tests such counts followed large changes of a gradient, but not always those of about 10%."]}, "run_times": {"this_property": ["r²SCAN+rVV10 single point with electric field gradients (9 atoms, 160 k-points): 11 s on 16 vCPUs (AMD EPYC).", "r²SCAN+rVV10 single point (9 atoms, 160 k-points): 16 s on 16 vCPUs (AMD EPYC).", "Together these used 7.2 vCPU-minutes."]}}